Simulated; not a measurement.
{"formula": "TiTaAlC", "space_group": "P-3m1", "property": "electric field gradients and quadrupole couplings", "method": {"name": "r²SCAN", "program": "dft", "known_error": "In our tests on 74 crystals, 83 quadrupole couplings of various elements lay typically 10% from the measured ones, and within 25% four times in five, though small ones can be far off."}, "notes": ["The gradients are for atoms at rest. Vzz is the tensor's principal value of largest size. A coupling is the size of eQVzz/h, for the isotope's tabulated quadrupole moment Q (Stone, IAEA, INDC(NDS)-0833, 2021). A site's number counts its element's sites in the structure's order.", "Spin–orbit coupling is left out, which can move the gradients at and beside Ta. In our tests it moved some heavy elements' by next to nothing, and Bi's in Bi₂Se₃ by over half."], "caution": "Some of these results are doubtful; see the notes after them.", "values": {"sites": {"Ti": {"Vzz_1e21_V_per_m2": 2.84, "asymmetry": 0.0, "isotope": "49Ti", "quadrupole_coupling_size_MHz": 17.0, "highest_NQR_line_MHz": 3.63}, "Ta": {"Vzz_1e21_V_per_m2": 9.05, "asymmetry": 0.0, "isotope": "181Ta", "quadrupole_coupling_size_MHz": 694, "highest_NQR_line_MHz": 149}, "Al": {"Vzz_1e21_V_per_m2": -4.25, "asymmetry": 0.0, "Vzz_axis": "along c", "isotope": "27Al", "quadrupole_coupling_size_MHz": 15.1, "highest_NQR_line_MHz": 4.52}, "C1": {"Vzz_1e21_V_per_m2": 0.31, "asymmetry": 0.0}, "C2": {"Vzz_1e21_V_per_m2": 0.32, "asymmetry": 0.0}}}, "structure": {"cell": {"a": 3.065, "c": 13.834}, "sites": [["Ti", "2d", "1/3", "2/3", 0.0828], ["Ta", "2d", "1/3", "2/3", 0.4088], ["Al", "2d", "1/3", "2/3", 0.7538], ["C", "1a", 0, 0, 0], ["C", "1b", 0, 0, 0.5]], "relaxed_in": "r²SCAN", "starting_structure": "a calculated one from the Materials Project"}, "ground_state": {"method": "r²SCAN", "program": "dft", "energy_above_hull_meV_per_atom": 30, "magnetic_order": "none"}, "notes_on_the_results": {"notes": ["By Löwdin's projections, Al's p orbital along the axis of Vzz holds 1.02 electrons, and the two across it 0.68 each on average. These counts move charge from anions to cations, so they compare only between sites with like neighbours, and to about 0.03 electron. In our tests such counts followed large changes of a gradient, but not always those of about 10%.", "At Ti, Ta, C1 and C2, a coarser mesh of k-points may change the gradient by up to a quarter, or by 0.04 × 10²¹ V/m² where it is small.", "The remaining notes are on the crystal's structure and ground state.", "The crystal lies 30 meV per atom above another structure of this formula, one from OQMD in space group P6_3mc."]}, "run_times": {"this_property": ["r²SCAN single point with electric field gradients (8 atoms, 4,374 k-points): 16 s on 16 vCPUs (Intel Xeon).", "r²SCAN single point with electric field gradients (8 atoms, 1,764 k-points): 33 s on 4 vCPUs (Intel Xeon).", "r²SCAN single point (8 atoms, 972 k-points): 25 s on 4 vCPUs (Intel Xeon).", "Together these used 8.1 vCPU-minutes."]}}